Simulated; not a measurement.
{"formula": "SrIr3Ge7", "space_group": "R-3c", "property": "orbital make-up of the electronic states", "method": {"name": "r²SCAN, with Löwdin's projections of the states", "program": "our DFT code", "known_error": "In our tests on 61 crystals, our DFT code and VASP agreed within 0.05 eV on a centre and 1 point on a share nine times in ten, but another choice of orbitals often changes a share by 10 to 60% of itself, and typically moves a centre by 0.1 eV, or by 0.3 for an early metal's d and 0.7 for a metal's p."}, "notes": ["Our DFT code projects the states on free atoms' orbitals, made orthogonal by Löwdin's method, and our own script averages over energy, so counts and shares are approximate.", "A shell's centre is the mean energy of the middle 80% of its filled states, over all its element's atoms, and its marks are the means around their 10% and 90% points. Its count includes its share of the bonds, so a formally empty shell has one too.", "Energies are from the Fermi level, and states are counted down to −12 eV, or −17 for Ge 4s and Ge 4p. A shell may have gaps between its marks, so its centre is a mean and needn't be a level. Weight in a distant band can pull a mark far out, and the centre too.", "Densities of states are of both spins, and are converged to about 5%, except beside narrow peaks and in dips. Those at the Fermi level are averaged over about 0.1 eV, so beside a steep edge they take in its tail.", "The rest of the states lies in shells that aren't named, such as most elements' outer s, or in no orbital, as between the atoms. Most metals' empty p shells aren't projected on, so their neighbours' counts and shares take in part of that weight.", "The empty d shell of Sr is projected on for the shares, and not for the counts.", "The d shell of Sr is wide enough to take in part of the neighbours' states, so its weight at the Fermi level can be too high.", "These states are calculated without spin–orbit coupling, which would split Ir 5d."], "values": {"filled_shells": {"Ir 5d": {"electrons_per_atom": 8.1, "centre_eV": -2.99, "lower_mark_eV": -5.6, "upper_mark_eV": -1.3}, "Ge 4s": {"electrons_per_atom": 1.5, "centre_eV": -8.49, "lower_mark_eV": -11.9, "upper_mark_eV": -2.6}, "Ge 4p": {"electrons_per_atom": 2.7, "centre_eV": -3.89, "lower_mark_eV": -9.2, "upper_mark_eV": -0.8}}, "states_at_the_fermi_level_per_eV_per_atom": 0.29, "mean_states_per_eV_per_atom_in_ranges_from_the_fermi_level": {"−1.5 to 0 eV": 0.48, "−0.3 to 0 eV": 0.41, "0 to 0.3 eV": 0.17, "0 to 1.5 eV": 0.17}, "shares_at_the_fermi_level_percent": {"Ge 4p": 54, "Ir 5d": 24, "Ge 4s": 8, "Sr 4d": 7, "the rest": 7}, "states_at_the_fermi_level_per_eV_per_atom_of_its_element": {"Sr 4d": 0.22, "Ir 5d": 0.25, "Ge 4s": 0.037, "Ge 4p": 0.24}}, "structure": {"cell": {"a": 7.937, "c": 20.9}, "sites": [["Sr", "6b", 0, 0, 0], ["Ir", "18e", 0.3166, 0, 0.25], ["Ge", "6a", 0, 0, 0.25], ["Ge", "36f", 0.0141, 0.2077, 0.1364]], "relaxed_in": "r²SCAN", "starting_structure": "a calculated one from the Alexandria database"}, "ground_state": {"method": "r²SCAN", "program": "our DFT code", "energy_above_hull_meV_per_atom": 5, "magnetic_order": "none"}, "notes_on_the_results": {"notes": ["Within 1.5 eV of the Fermi level the density of states, per eV and atom and averaged over about 0.1 eV, is highest (0.69) at the lower end of that range. Within 1.5 eV of the Fermi level it is lowest (0.029) at +0.85 eV."]}, "run_times": {"this_property": ["Our DFT code, r²SCAN single point with density of states, 2 runs (22 atoms, 6×6×6 k-mesh, 10×10×10 k-mesh for the density of states): 1.7 to 1.8 min each on 16 vCPUs (Intel Xeon).", "Of these, the runs added for the analysis of the shells (methods run: r²SCAN) used 27 vCPU-minutes.", "Of these, the runs added for the analysis of the Fermi level (methods run: r²SCAN) used 28 vCPU-minutes.", "A calculation may also rest on runs that weren't added for it."]}}